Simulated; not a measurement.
{"formula": "Li2CuO2", "space_group": "C2/m", "property": "altermagnetism and spin splitting", "method": {"name": "r²SCAN+U (U = 3 eV on Cu)", "program": "dft", "known_error": "Its classing of a given order agreed with a second analysis for all 137 antiferromagnets in our tests, so it is as sure as the calculated order and structure."}, "notes": ["These values belong to the calculated collinear order, which may well not be the real one, and another order would have others.", "The remaining notes are on the crystal's structure and ground state.", "A real form can lie above another if it is made at high pressure or temperature. DFT can also misrank two forms, as r²SCAN puts rutile above anatase, and hcp Co above bcc.", "A non-collinear magnetic order, of which none was calculated, may be lower.", "In our tests on ten oxides and oxychlorides of divalent Cu, the gap in r²SCAN with a U missed measured ones by 0.4 eV on average, and was from 1.0 too narrow to 0.4 too wide.", "r²SCAN+U can choose the wrong magnetic order, or give one to a crystal that really has none."], "caution": "The crystal's structure or ground state is in some doubt; see the notes after the results.", "values": {"is_altermagnet": false, "largest_spin_moment_within_a_sphere_μB": 0.66}, "measured": ["Measured on Li2CuO2 (Immm): ordered moment 0.92 μB (for Cu, very low temperature).", "Measured on Li2CuO2 (orthorhombic Immm): ordered moment 0.963 μB (single crystal, for Cu, 2 K, single-crystal neutron diffraction)."], "structure": {"cell": {"a": 6.26, "b": 2.833, "c": 5.245, "beta": 102.38}, "sites": [["Li", "4i", 0.3275, 0, 0.3579], ["Cu", "2a", 0, 0, 0], ["O", "4i", 0.3902, 0, 0.7448]], "relaxed_in": "r²SCAN+U (U = 3 eV on Cu)", "starting_structure": "a calculated one from the Materials Project"}, "ground_state": {"method": "r²SCAN+U", "program": "dft", "energy_above_hull_meV_per_atom": 27, "magnetic_order": "antiferromagnetic"}, "notes_on_the_results": {"notes": ["In the calculated order, spins are parallel out to 2.83 Å, and opposed in all of the Cu–Cu pairs at 3.44 Å. The real crystal's pattern can be another.", "It isn't an altermagnet, since a translation takes one spin's atoms to the other's, which makes the two spins' bands the same at every k-point. None of the orders that were searched is one.", "The remaining notes are on the crystal's structure and ground state.", "The crystal lies 27 meV per atom above another structure of this formula, a measured one (COD 1006072) in space group Immm.", "In rougher runs, whose k-points may differ, another magnetic order lies only 1.9 meV per Cu above the one that is given, and has a gap in r²SCAN+U that is about 0.3 eV wider."]}}